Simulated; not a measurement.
{"formula": "Tl2Ru2O7", "space_group": "Fd-3m", "property": "relaxed structure and formation energy", "method": {"name": "r²SCAN", "program": "our DFT code", "known_error": "On oxides and halides in our tests, it missed measured formation enthalpies by 0.07 eV per atom and volumes by 1% on average. Its competing phases and elements may have used one too. Put on one zero, their energies agreed within 0.13 meV per atom in nine of ten, but about one magnetic run in fifty ended in another state."}, "notes": ["A learned potential took the relaxation's first steps, and DFT finished it. No distortion of lower symmetry was looked for, except any that an order of spins or orbitals brings, so the crystal may be unstable against one.", "The values with spin–orbit coupling rest on a further run, with no atom moved and the spins started along c. All the others leave it out. In our tests on six compounds, our DFT code and VASP differed by 0.01 eV per atom on average in the coupling's effect on the formation energy.", "The hull is built from a list of measured and predicted phases of these elements, in the same method. Most of those were relaxed by a learned potential and then loosely by DFT, which in a few left the potential's cell as it was.", "In our tests the cohesive energies of 22 transition metals missed by 0.4 eV per atom on average, and a compound carries its elements' errors in proportion.", "Without spin–orbit coupling, which lowers free atoms of Tl, Pb, Bi and Po, the cohesive energy is too high.", "A label such as O1 counts that element's sites, in the structure's order.", "The formation energy is relative to hcp Tl, hcp Ru and O₂ molecules.", "Our list of phases has no other structure of this formula, so none was compared.", "The magnetic orders were compared without spin–orbit coupling, which is strong on Ru, and can change which is lowest.", "r²SCAN can choose the wrong magnetic order, or give one to a crystal that really has none."], "caution": "Some of these results are doubtful; see the notes after them.", "structure": {"origin_choice": 2, "cell": {"a": 10.217}, "sites": [["Tl", "16c", 0, 0, 0], ["Ru", "16d", 0.5, 0.5, 0.5], ["O", "8a", 0.125, 0.125, 0.125], ["O", "48f", 0.4244, 0.125, 0.125]], "relaxed_in": "r²SCAN", "before_relaxation": {"source": "a calculated one from the Materials Project", "space_group": "Fd-3m", "origin_choice": 2, "cell": {"a": 10.242}, "sites": [["Tl", "16c", 0, 0, 0], ["Ru", "16d", 0.5, 0.5, 0.5], ["O", "8a", 0.125, 0.125, 0.125], ["O", "48f", 0.4254, 0.125, 0.125]]}}, "values": {"formation_energy_eV_per_atom": -1.04, "energy_above_hull_meV_per_atom": 0, "cohesive_energy_eV_per_atom": 4.37, "band_gap_eV": 0.07, "gap_is_direct": false, "least_direct_gap_eV": 0.14, "density_g_per_cm3": 9.0, "volume_Å3_per_atom": 12.12, "magnetic_order": "antiferromagnetic", "kind_of_order_is_decided_in_this_method": false, "net_moment_μB_per_formula_unit": 0.0, "formation_energy_with_spin_orbit_eV_per_atom": -1.019, "band_gap_with_spin_orbit_eV": 0.07, "dimensions_of_bonding": 3, "is_polar": false, "nearest_neighbours_Å": {"Ru–O": 1.96, "Tl–O": 2.21}, "neighbours": {"Tl": "8 O (2 at 2.21 and 6 at 2.54 Å, the nearest two 180° apart)", "Ru": "6 O at 1.96 Å [RuO₆ octahedron, angles 85 to 95°]", "O1": "4 Tl at 2.21 Å", "O2": "2 Ru at 1.96 Å (134° apart) and 2 Tl at 2.54 Å"}, "shortest_distances_of_other_pairs_Å": {"Tl–Tl": 3.61, "Tl–Ru": 3.61, "Ru–Ru": 3.61}, "lowest_mixture_of_other_formulas": [{"formula": "Tl8Ru8O27", "space_group": "P-4m2", "share_of_atoms": 0.977, "formation_energy_eV_per_atom": -1.058, "structure_is_by_analogy": true}, {"formula": "O2", "space_group": "C2/m", "share_of_atoms": 0.023, "formation_energy_eV_per_atom": -0.028, "structure_is_from": "the Materials Project"}], "energy_above_that_mixture_meV_per_atom": -6}, "notes_on_the_results": {"notes": ["Through its 8 O, Tl shares edges with 6 Tl and 6 Ru. Through its 6 O, Ru shares edges with 6 Tl, and corners with 6 Ru (Ru–O–Ru 134°).", "The relaxed crystal is itself among the listed phases, one from the Materials Project, and the Materials Project or the COD lists a sample in its space group.", "The magnetic order is undecided, since the states that were compared may fill their orbitals differently.", "In its magnetic order, a distortion shifts atoms by up to 0.03 Å, which is averaged out in the structure that is given.", "The band gap is indirect, from a point near k = (0.9, 0.41, 0) to a point near k = (0.6, 0, 0). The least direct gap lies at a point near k = (0.97, 0.2, 0.01). Here k is in the reciprocal axes of the conventional cell.", "Spin–orbit coupling changes the gap by at most a third, and on average narrows the direct gaps by under a third of the least one, so the bands are taken not to be inverted by it.", "Without a U, the gap in r²SCAN of a compound with moments on an open d shell can be several times too narrow."]}, "run_times": {"relaxation_and_ground_state": ["The learned potential PET-MAD, first guess at the structure, which DFT may not use (22 atoms): 10 s on 4 vCPUs (Intel Xeon).", "Our DFT code, r²SCAN single point, 7 runs (22 atoms): from 7 s (5×5×5 k-mesh, light settings) to 54 s (7×7×7 k-mesh, spin-polarised) on 4 vCPUs, summing to 2.5 min.", "Our DFT code, r²SCAN single point, 5 runs (spin-polarised): from 6 s (22 atoms, 5×5×5 k-mesh, light settings) to 31 s (44 atoms, 64 k-points, light settings) on 16 vCPUs, summing to 91 s.", "Our DFT code, r²SCAN relaxation (22 atoms, 5×5×5 k-mesh, spin-polarised, 5 steps): 20 s on 4 vCPUs (Intel Xeon 6975P-C).", "Our DFT code, r²SCAN relaxation (22 atoms, 5×5×5 k-mesh, spin-polarised, 5 steps): 14 s on 16 vCPUs (AMD EPYC).", "Our DFT code, r²SCAN relaxation (22 atoms, 5×5×5 k-mesh, spin-polarised, 6 steps): 4 s on one H100 GPU.", "Our DFT code, r²SCAN single point with band energies (22 atoms, 5×5×5 k-mesh, bands at 99 k-points, spin-polarised): 4 s on one H100 GPU.", "Our DFT code, r²SCAN single point with band energies, 4 runs (22 atoms, spin-polarised): from 53 s to 71 s (both of those: 5×5×5 k-mesh, bands at 17 k-points) on 4 vCPUs (Intel Xeon), summing to 4.1 min.", "Our DFT code, r²SCAN single point with band energies (22 atoms, 5×5×5 k-mesh, bands at 67 k-points, spin-polarised): 18 s on 16 vCPUs (AMD EPYC).", "Our DFT code, r²SCAN+SOC single point with band energies (22 atoms, 75 k-points, bands at 20 k-points): 15 s on one H100 GPU.", "Our DFT code, r²SCAN+SOC single point with band energies (22 atoms, 75 k-points, with a search for the band edges over many further k-points): 8.2 min on 16 vCPUs (AMD EPYC).", "Together these used 3.2 vCPU-hours and 22 s of an H100."]}}